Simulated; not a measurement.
{"formula": "Ag2Ga3Sn", "space_group": "Cmcm", "property": "electric field gradients and quadrupole couplings", "method": {"name": "r²SCAN", "program": "dft", "known_error": "In our tests on 74 crystals, 83 quadrupole couplings of various elements lay typically 10% from the measured ones, and within 25% four times in five, though small ones can be far off."}, "notes": ["The gradients are for atoms at rest. Vzz is the tensor's principal value of largest size. A coupling is the size of eQVzz/h, for the isotope's tabulated quadrupole moment Q (Stone, IAEA, INDC(NDS)-0833, 2021). A site's number counts its element's sites in the structure's order.", "Spin–orbit coupling is left out, which can move the gradients at and beside Sn. In our tests it moved some heavy elements' by next to nothing, and Bi's in Bi₂Se₃ by over half.", "The remaining notes are on the crystal's structure and ground state.", "r²SCAN puts grey tin, the reference for Sn, about 0.1 eV per atom too far below white tin, the metal (against the real difference in Mehl et al., arXiv:2010.07168). So a metal's formation energy can be about 0.1 eV too high for each Sn atom, as our fit to measured intermetallics also finds, with a wide scatter. That changes its energy above the hull only where elemental Sn is a competing phase."], "caution": "Some of these results are doubtful; see the notes after them.", "values": {"sites": {"Ag": {"Vzz_1e21_V_per_m2": -2.94, "asymmetry": 0.42}, "Ga1": {"Vzz_1e21_V_per_m2": -1.87, "asymmetry": 0.21, "Vzz_axis": "along b (towards a neighbouring Sn)", "isotope": "69Ga", "quadrupole_coupling_size_MHz": 7.71, "highest_NQR_line_MHz": 3.89}, "Ga2": {"Vzz_1e21_V_per_m2": -4.27, "asymmetry": 0.77, "Vzz_axis": "towards a neighbouring Ga", "isotope": "69Ga", "quadrupole_coupling_size_MHz": 17.7, "highest_NQR_line_MHz": 9.67}, "Sn": {"Vzz_1e21_V_per_m2": -9.04, "asymmetry": 0.09}}}, "structure": {"cell": {"a": 9.282, "b": 8.902, "c": 5.595}, "sites": [["Ag", "8e", 0.2327, 0, 0], ["Ga", "4c", 0, 0.4772, 0.25], ["Ga", "8g", 0.1453, 0.7498, 0.25], ["Sn", "4c", 0, 0.1647, 0.25]], "relaxed_in": "r²SCAN", "starting_structure": "a calculated one from the Alexandria database"}, "ground_state": {"method": "r²SCAN", "program": "dft", "energy_above_hull_meV_per_atom": 113, "magnetic_order": "none"}, "notes_on_the_results": {"notes": ["At Ga1, a coarser mesh of k-points changes the gradient by 9%.", "By Löwdin's projections, Ga1's p orbital along the axis of Vzz holds 0.67 electrons, and the two across it 0.73 each on average; Ga2's p orbital along the axis of Vzz holds 0.76 electrons, and the two across it 0.65 each on average. These counts move charge from anions to cations, so they compare only between sites with like neighbours, and to about 0.03 electron. In our tests an imbalance of under 0.2 electron followed the gradient poorly.", "At Ag and Sn, a coarser mesh of k-points may change the gradient by up to a quarter, or by 0.04 × 10²¹ V/m² where it is small."]}, "run_times": {"this_property": ["r²SCAN single point with electric field gradients, 2 runs (12 atoms): 14 s (384 k-points) and 30 s (800 k-points) on 16 vCPUs (Intel Xeon).", "r²SCAN single point (12 atoms, 384 k-points): 31 s on 16 vCPUs (Intel Xeon).", "Together these used 20 vCPU-minutes."]}}